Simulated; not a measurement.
{"formula": "Hf3GeN", "space_group": "Cmcm", "property": "orbital make-up of the electronic states", "method": {"name": "r²SCAN, with Löwdin's projections of the states", "program": "our DFT code", "known_error": "In our tests on 61 crystals, our DFT code and VASP agreed within 0.05 eV on a centre and 1 point on a share nine times in ten, but another choice of orbitals often changes a share by 10 to 60% of itself, and typically moves a centre by 0.1 eV, or by 0.3 for an early metal's d and 0.7 for a metal's p."}, "notes": ["Our DFT code projects the states on free atoms' orbitals, made orthogonal by Löwdin's method, and our own script averages over energy, so counts and shares are approximate.", "A shell's centre is the mean energy of the middle 80% of its filled states, over all its element's atoms, and its marks are the means around their 10% and 90% points. Its count includes its share of the bonds, so a formally empty shell has one too.", "What a shell has below the lowest energy that is counted, as in the 2s bands of N, O and F, is left out, so its count can be short.", "Energies are from the Fermi level, and states are counted down to −12 eV, or −17 for Ge 4s. A shell may have gaps between its marks, so its centre is a mean and needn't be a level. Weight in a distant band can pull a mark far out, and the centre too.", "Densities of states are of both spins, and are converged to about 5%, except beside narrow peaks and in dips. Those at the Fermi level are averaged over about 0.1 eV, so beside a steep edge they take in its tail.", "The rest of the states lies in shells that aren't named, such as most elements' outer s, or in no orbital, as between the atoms. Most metals' empty p shells aren't projected on, so their neighbours' counts and shares take in part of that weight.", "These states are calculated without spin–orbit coupling, which would split Hf 5d."], "values": {"filled_shells": {"Hf 5d": {"electrons_per_atom": 2.9, "centre_eV": -2.55, "lower_mark_eV": -6.6, "upper_mark_eV": -0.4}, "Ge 4s": {"electrons_per_atom": 1.3, "centre_eV": -9.39, "lower_mark_eV": -10.3, "upper_mark_eV": -6.0}, "Ge 4p": {"electrons_per_atom": 3.0, "centre_eV": -3.22, "lower_mark_eV": -5.4, "upper_mark_eV": -1.4}, "N 2p": {"electrons_per_atom": 4.1, "centre_eV": -5.27, "lower_mark_eV": -6.4, "upper_mark_eV": -3.5}}, "states_at_the_fermi_level_per_eV_per_atom": 0.4, "mean_states_per_eV_per_atom_in_ranges_from_the_fermi_level": {"−1.5 to 0 eV": 0.55, "−0.3 to 0 eV": 0.46, "0 to 0.3 eV": 0.3, "0 to 1.5 eV": 0.38}, "shares_at_the_fermi_level_percent": {"Hf 5d": 84, "Ge 4p": 7, "N 2p": 3, "Ge 4s": 1, "the rest": 6}, "states_at_the_fermi_level_per_eV_per_atom_of_its_element": {"Hf 5d": 0.57, "Ge 4s": 0.011, "Ge 4p": 0.14, "N 2p": 0.061}}, "structure": {"cell": {"a": 3.436, "b": 11.029, "c": 8.508}, "sites": [["Hf", "4c", 0, 0.0565, 0.25], ["Hf", "8f", 0, 0.3691, 0.0532], ["Ge", "4c", 0, 0.7459, 0.25], ["N", "4a", 0, 0, 0]], "relaxed_in": "r²SCAN", "starting_structure": "a calculated one, made by putting other elements into a structure from the Materials Project or the Crystallography Open Database and relaxing it with the learned potential PET-OMat"}, "ground_state": {"method": "r²SCAN", "program": "our DFT code", "energy_above_hull_meV_per_atom": 0, "magnetic_order": "none"}, "notes_on_the_results": {"notes": ["Within 1.5 eV of the Fermi level the density of states, per eV and atom and averaged over about 0.1 eV, is highest (0.73) at the lower end of that range. Within 1.5 eV of the Fermi level it is lowest (0.24) at +0.35 eV."]}, "run_times": {"this_property": ["Our DFT code, r²SCAN single point with density of states (10 atoms, 484 k-points, 3,200-point k-mesh for the density of states): 47 s on 16 vCPUs (AMD EPYC)."]}}